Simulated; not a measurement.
{"formula": "Sr4ZnFe3O12", "space_group": "Im-3m", "property": "band gap", "method": {"name": "HSE06, without phonons or spin–orbit coupling", "program": "dft", "known_error": "In our tests HSE06 and r²SCAN disagreed on which magnets are half-metals, as on Co₂MnSi and Co₂FeSi, and we have no test of one spin's gap against measurement."}, "notes": ["HSE06 exaggerates a metal's splitting of the spins, and can make a half-metal of one that really has no such gap, or no moments.", "The calculation keeps the crystal's symmetry, so it could miss a gap that needs orbitals or charges to order, or atoms to pair.", "The remaining notes are on the crystal's structure and ground state.", "r²SCAN+U can choose the wrong magnetic order, or give one to a crystal that really has none."], "caution": "Some of these results are doubtful; see the notes after them.", "values": {"band_gap_eV": 0.0, "gap_of_one_spin_eV": 2.3, "sizes_of_the_largest_moments_within_atomic_spheres_μB": {"Fe": 3.09}}, "structure": {"cell": {"a": 7.712}, "sites": [["Sr", "8c", 0.25, 0.25, 0.25], ["Zn", "2a", 0, 0, 0], ["Fe", "6b", 0, 0.5, 0.5], ["O", "12d", 0.25, 0, 0.5], ["O", "12e", 0.2631, 0, 0]], "relaxed_in": "r²SCAN+U (U = 2.5 eV on Fe)", "starting_structure": "a calculated one from the Alexandria database"}, "ground_state": {"method": "r²SCAN+U", "program": "dft", "energy_above_hull_meV_per_atom": 31, "band_gap_eV": 0.0, "magnetic_order": "ferromagnetic"}, "notes_on_the_results": {"notes": ["It is a half-metal in HSE06: the minority spin has a gap of 2.30 eV, with the Fermi level about 0.2 eV above the gap's lower edge.", "In r²SCAN+U it isn't a half-metal.", "HSE06's run for the gap ends with other moments than the ground state's: the net moment per formula unit goes from 11.05 to 10.00 μB.", "The remaining notes are on the crystal's structure and ground state.", "The crystal comes out as a metal with its U, which suits insulators: a U favours moments, and an order of charges or orbitals that would open a gap can be missed."]}, "run_times": {"this_property": ["HSE06 single point with band energies, 2 runs (20 atoms, 4×4×4 k-mesh, bands at 2 k-points, spin-polarised): 64 to 67 s each on 16 vCPUs (AMD EPYC).", "PBEsol+U single point, 2 runs (20 atoms, 3×3×3 k-mesh, spin-polarised): 7 to 9 s each on 4 vCPUs (AMD EPYC).", "PBEsol+U search for the lowest filling of the orbitals (20 atoms, 3×3×3 k-mesh, spin-polarised, light settings): 2.9 min on 4 vCPUs (AMD EPYC).", "Together these used 48 vCPU-minutes."]}}